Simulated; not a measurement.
{"formula": "B2CS", "space_group": "I-42d", "property": "point defect", "of": {"defect": "interstitial B"}, "method": {"name": "r²SCAN supercell at one k-point, searched from several starting structures in PBEsol, corrected for its size, and set against HSE06's band edges", "program": "VASP 6.6.1, with our DFT code for the band edges and the permittivity, and pydefect 0.10.1 for the correction"}, "notes": ["Each charge's spin was chosen at a k-point that splits degenerate levels, and in PBEsol unless another came close there, so a higher one may be the true one. Only its likeliest places were calculated, so a lower one may have been missed. Only the nearest neighbours are listed, so longer bonds may be left out.", "The remaining notes are on the crystal's structure and ground state.", "The gap in r²SCAN is typically 20 to 30% too narrow, by our tests."], "caution": "Some of these results are doubtful; see the notes after them.", "values": {"host_band_gap_eV": 2.22, "stable_charges": [1, 0], "further_charges_may_be_stable": true, "transition_levels": [{"charges": "+1/0", "above_valence_band_eV": 1.31, "below_conduction_band_eV": 0.91}], "formation_energy_with_fermi_level_at_valence_band_top_eV": {"+1": 4.12, "0": 5.43, "-1": 8.02}, "formation_energy_with_fermi_level_in_mid_gap_eV": 5.24, "growth_for_these_energies": {"favours_the_defect": "most", "chemical_potentials_from_elements_at_0_K_eV": {"B": -0.24}, "in_equilibrium_with": ["the phases into which the crystal would decompose, in its place", "solid BS from our own calculations", "solid B₆S from our own calculations"]}, "unpaired_electrons": {"+1": 0, "0": 1}, "capture_of_a_carrier": {"charge_before": 0, "captures": "hole", "zero_phonon_line_eV": 1.31, "relaxation_energy_eV": 0.18, "mean_phonon_energy_meV": 121, "huang_rhys_factor": null, "classical_barrier_to_nonradiative_capture_eV": null, "emission_peak_if_radiative_eV": 1.13, "emission_width_at_300_K_eV": 0.35}}, "structure": {"cell": {"a": 4.149, "c": 8.201}, "sites": [["B", "8d", 0.1853, 0.25, 0.125], ["C", "4a", 0, 0, 0], ["S", "4b", 0, 0, 0.5]], "relaxed_in": "r²SCAN", "starting_structure": "a calculated one from the Alexandria database"}, "ground_state": {"method": "r²SCAN", "program": "our DFT code", "energy_above_hull_meV_per_atom": 75, "magnetic_order": "none"}, "notes_on_the_results": {"notes": ["Charges from +3 to −1 were calculated, in a supercell of 96 atoms whose images lie 9.7 Å apart. There, at one mean-value k-point, away from Γ, VASP relaxed about 35 defect structures with PBEsol, and then, with r²SCAN, the best at each charge that the defect held. A relaxation stops, often at its first step in the second functional, once it is predicted to gain under 4 meV more in the first or 8 meV in the second, and that gain is counted. One that runs out of steps may have up to 50 meV left. The size correction (after Kumagai and Oba) uses a static permittivity of 8.2 to 9.3 by axis.", "Aligned by the mean electrostatic potential, HSE06's valence-band top lies 0.47 eV below r²SCAN's, and its conduction-band bottom 0.12 eV above r²SCAN's, whose gap is 1.63 eV with the supercell's settings. Unless it is said below, a deep level stays put while those edges move, so its depth changes by that edge's shift.", "No negative state was found to be stable in the gap (though the crossing (0/−1) lies only 0.37 eV inside the conduction band).", "At a charge of +1, it has 1 C at 1.37 Å and 2 B at 1.63 Å, and one C atom has moved 0.7 Å away from it. At a charge of 0, with one unpaired electron and 52% of the atoms' spin on one C, it has 1 C at 1.41 Å and 2 B at 1.61 Å, and one C atom has moved 0.8 Å away from it.", "At a charge of −1 it or the atoms near it can rearrange, but the best such structure that was found misses being stable by 0.37 eV where it comes nearest: it has 2 B at 1.56 to 1.63 Å, 2 C at 1.75 Å and 1 S at 1.81 Å, and one B atom has moved 0.8 Å away from it.", "These energies put the crystal 75 meV per atom above its competing phases of other formulas, so it is taken as level with them, which narrows the chemical potentials' range or fixes them. From its element at 0 K, whatever else that would form, it costs 0.25 eV less.", "At a charge of 0 the defect can capture a hole from the valence-band top, which frees 1.31 eV. The atoms then move, and give 0.18 eV to phonons, so the emission peaks at 1.13 eV. Of that relaxation, 0.04 eV is the correction for the cell's size, mostly for the ions' polarisation beyond it. The motion and its forces are only those within the cell. By the forces that set off that motion, the phonons' mean energy is 121 meV. That makes the band 0.35 eV wide at half its height in the cold, and 0.35 eV at 300 K. The classical barrier to capture and the Huang–Rhys factor are too sensitive to the small forces that were left on the initial structure to be given. Any error in HSE06's gap passes into these energies. Stiff modes rule the phonons' mean energy, so a Huang–Rhys factor made from it would be a lower bound. In our tests in GaN, this method's emission peaks were 0.15 to 0.9 eV too low.", "With the Fermi level at the valence-band top, the formation energy is 5.27 eV at a charge of +3 and 5.29 eV at +2. By these runs those charges are never stable, and in a larger cell the defect may not keep them.", "No growth is in equilibrium with so unstable a crystal. Its own atoms' chemical potentials are on average 0.07 eV higher than those that are used, and one element's may be many times that, which would shift the formation energies, but not the levels.", "The search started with this B in the crystal's open spaces, in a bond, and sharing a site with an atom of each element, though the outermost charges may have begun only in the open spaces. Where that left a charge with several likely forms, r²SCAN relaxed each, and chose among them. A lower form that none of the starts leads to isn't ruled out."], "on_the_method": {"known_error": "This sort of defect wasn't checked systematically, but donors' levels deeper than 0.1 eV were 0.4 eV from measured ones on average, and anion vacancies' 0.6 eV; formation energies were 0.5 eV off for Schottky and Frenkel pairs, nearly all in halides, and a like calculation of neutral oxygen vacancies was 0.8 eV off."}}, "run_times": {"this_property": ["Our DFT code, r²SCAN single point (8 atoms, 128 k-points): 4 s on 4 vCPUs (Intel Xeon).", "Our DFT code, HSE06 single point with band energies (8 atoms, 147 k-points, bands at 1 k-point): 2.6 min on 16 vCPUs (Intel Xeon).", "Our DFT code, r²SCAN single point with band energies (8 atoms, 245 k-points, bands at 4 k-points): 5 s on 4 vCPUs (Intel Xeon).", "Our DFT code, r²SCAN DFPT Γ-point phonons, permittivity and Born charges with their ground state (8 atoms, 200 k-points, 11×11×11 k-mesh for the density and further k-points of its own for the field's response): 18 s on 16 vCPUs (AMD EPYC).", "pydefect, finite-size charge corrections, 41 runs: 2 to 5 s each on 4 vCPUs, summing to 2.2 min.", "Its runs, timed or not, include those on the perfect crystal, and any on an element, but not those behind its hull of competing phases."]}}